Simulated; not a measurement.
{"formula": "Cr5RuRh6", "space_group": "Immm", "property": "altermagnetism and spin splitting", "method": {"name": "r²SCAN", "program": "dft", "known_error": "Its classing of a given order agreed with a second analysis for all 137 antiferromagnets in our tests, so it is as sure as the calculated order and structure."}, "notes": ["The remaining notes are on the crystal's structure and ground state.", "r²SCAN puts the magnetic metals Cr, Fe and Co too low in energy beside many of their compounds, so one that has been made can seem unstable, most of all where that element is among its competing phases.", "r²SCAN can give a metal moments that are too large, or that the real one lacks, and can choose the wrong order.", "r²SCAN's large moments on Cr made several metals' volumes over 5% too large in our tests."], "caution": "The crystal's structure or ground state is in some doubt; see the notes after the results.", "structure": {"cell": {"a": 3.816, "b": 7.455, "c": 11.449}, "sites": [["Cr", "2a", 0, 0, 0], ["Cr", "4i", 0, 0, 0.3377], ["Cr", "4j", 0.5, 0, 0.1673], ["Ru", "2d", 0.5, 0, 0.5], ["Rh", "4h", 0, 0.2522, 0.5], ["Rh", "8l", 0, 0.2488, 0.1668]], "relaxed_in": "r²SCAN", "starting_structure": "a calculated one from the Alexandria database"}, "values": {"is_altermagnet": false, "largest_spin_moment_within_a_sphere_μB": 2.88}, "ground_state": {"method": "r²SCAN", "program": "dft", "energy_above_hull_meV_per_atom": 10, "magnetic_order": "antiferromagnetic"}, "notes_on_the_results": {"notes": ["In the calculated order, spins are opposed in all of the Cr1–Cr3 pairs at 2.70 Å and in all of the Cr2–Cr3 pairs at 2.73 Å. An element's sites are numbered as they come in the structure. The real crystal's pattern can be another.", "It isn't an altermagnet, since a translation takes one spin's atoms to the other's, which makes the two spins' bands the same at every k-point. None of the orders that were searched is one.", "The remaining notes are on the crystal's structure and ground state.", "The ground state leaves out spin–orbit coupling, which is strong on Ru, and can change or remove the moments, and with them the order and any gap."]}}